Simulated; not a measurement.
{"formula": "C11H15CrN2O10", "space_group": "C2/c", "property": "relaxed structure and formation energy", "method": {"name": "r²SCAN+rVV10", "program": "dft", "known_error": "On molecular and organic crystals with hydrogen in our tests, none with a Hubbard U, it put 14 formation energies 0.1 eV per atom below their measured enthalpies, and made volumes 5% too small, on average. Its competing phases and elements may have used any of our builds. Put on one zero, their energies agreed within 0.13 meV per atom in nine of ten, but about one magnetic run in fifty ended in another state."}, "notes": ["The hull is built from a list of measured and predicted phases of these elements, in the same method. Most of those were relaxed by a learned potential and then loosely by DFT, which in a few left the potential's cell as it was.", "In our tests the cohesive energies of 22 transition metals missed by 0.4 eV per atom on average, and a compound carries its elements' errors in proportion.", "The formation energy leaves out zero-point energy, which matters with so much hydrogen, and in our tests those of compounds rich in N–H bonds lay 0.06 to 0.19 eV per atom below their measured enthalpies.", "The cohesive energy is relative to free atoms, and not to free molecules.", "An organic compound can lie far above the hull and still keep, since its bonds change only over high barriers.", "The groups are judged by their atoms' distances, and leave out bonds to metals.", "A label such as N1 counts that element's sites, in the structure's order.", "Our list of phases has no other structure of this formula, so none was compared.", "Without a U, the gap in r²SCAN+rVV10 of a compound with moments on an open d shell can be several times too narrow.", "r²SCAN+rVV10 can choose the wrong magnetic order, or give one to a crystal that really has none."], "caution": "Some of these results are doubtful; see the notes after them.", "structure": {"cell": {"a": 11.419, "b": 20.427, "c": 7.003, "beta": 120.97}, "sites": [["N", "4e", 0, 0.0451, 0.25], ["N", "4e", 0, 0.8441, 0.25], ["H", "4e", 0, 0.0951, 0.25], ["H", "8f", 0.1014, 0.3904, 0.6494], ["H", "8f", 0.0944, 0.2434, 0.7553], ["H", "8f", 0.1518, 0.1749, 0.671], ["H", "8f", 0.1964, 0.042, 0.3058], ["H", "8f", 0.2064, 0.3399, 0.6441], ["H", "8f", 0.2076, 0.0773, 0.8118], ["H", "8f", 0.2055, 0.1853, 0.9548], ["Cr", "4e", 0, 0.3498, 0.25], ["C", "4e", 0, 0.9097, 0.25], ["C", "8f", 0.0656, 0.4795, 0.2435], ["C", "8f", 0.0708, 0.2202, 0.2591], ["C", "8f", 0.1115, 0.0127, 0.2828], ["C", "8f", 0.1155, 0.054, 0.7851], ["C", "8f", 0.1193, 0.1916, 0.7846], ["O", "8f", 0.1076, 0.3484, 0.585], ["O", "8f", 0.1112, 0.4217, 0.2452], ["O", "8f", 0.117, 0.277, 0.2594], ["O", "8f", 0.1181, 0.4694, 0.7321], ["O", "8f", 0.1276, 0.1675, 0.2714]], "relaxed_in": "r²SCAN+rVV10", "before_relaxation": {"source": "a measured one from the Crystallography Open Database", "space_group": "C2/c", "cell": {"a": 11.524, "b": 20.372, "c": 7.355, "beta": 120.63}, "sites": [["N", "4e", 0, 0.0442, 0.25], ["N", "4e", 0, 0.8429, 0.25], ["H", "4e", 0, 0.0864, 0.25], ["H", "8f", 0.097, 0.3806, 0.626], ["H", "8f", 0.1002, 0.2396, 0.7809], ["H", "8f", 0.1452, 0.1811, 0.6923], ["H", "8f", 0.1833, 0.0349, 0.2995], ["H", "8f", 0.1841, 0.3397, 0.618], ["H", "8f", 0.1903, 0.076, 0.8033], ["H", "8f", 0.1913, 0.1836, 0.9329], ["Cr", "4e", 0, 0.3513, 0.25], ["C", "4e", 0, 0.9088, 0.25], ["C", "8f", 0.0647, 0.4809, 0.243], ["C", "8f", 0.0708, 0.2218, 0.2608], ["C", "8f", 0.1085, 0.0114, 0.2796], ["C", "8f", 0.113, 0.0545, 0.7814], ["C", "8f", 0.1192, 0.1934, 0.7926], ["O", "8f", 0.1043, 0.3493, 0.567], ["O", "8f", 0.1097, 0.4231, 0.2448], ["O", "8f", 0.116, 0.2786, 0.2606], ["O", "8f", 0.1158, 0.468, 0.7324], ["O", "8f", 0.1276, 0.1696, 0.2756]]}}, "values": {"formation_energy_eV_per_atom": -0.715, "energy_above_hull_meV_per_atom": 149, "cohesive_energy_eV_per_atom": 4.86, "band_gap_eV": 2.65, "gap_is_direct": true, "least_direct_gap_eV": 2.65, "density_g_per_cm3": 1.84, "volume_Å3_per_atom": 8.98, "magnetic_order": "antiferromagnetic", "kind_of_order_is_decided_in_this_method": false, "net_moment_μB_per_formula_unit": 0.0, "covalent_groups_of_non_metals_per_formula_unit": {"C7H11N2": 1, "H2O": 2, "C2O4": 2}, "dimensions_of_bonding": 0, "is_polar": false, "nearest_neighbours_Å": {"H–O": 0.99, "N–H": 1.02, "H–C": 1.08, "C–O": 1.23, "N–C": 1.34, "Cr–O": 1.95}, "neighbours": {"N1": "1 H at 1.02 Å and 2 C at 1.34 Å (C–N–C 121°)", "N2": "3 C (1 at 1.34 and 2 at 1.45 Å)", "H1": "1 N at 1.02 Å, facing 2 O at 2.03 Å (N–H···O 137°)", "H2 and H6": "1 O at 0.99 to 1.00 Å, facing 1 O at 1.68 to 1.69 Å (O–H···O 164 to 174°)", "H3, H4, H5, H7 and H8": "1 C at 1.08 to 1.09 Å", "Cr": "6 O (2 at 1.95, 2 at 1.98 and 2 at 2.01 Å) [CrO₆ octahedron, angles 82 to 98°]", "C1": "1 N at 1.34 Å and 2 C at 1.42 Å", "C2 and C3": "2 O at 1.23 to 1.29 Å (125 to 126° apart) and 1 C at 1.55 Å", "C4": "1 H at 1.08 Å, 1 N at 1.34 Å and 1 C at 1.36 Å (N–C–C 121°)", "C5": "1 H at 1.08 Å and 2 C at 1.36 and 1.42 Å (C–C–C 120°)", "C6": "3 H at 1.09 Å and 1 N at 1.45 Å", "O1": "2 H at 0.99 and 1.00 Å (107° apart) and 1 Cr at 2.01 Å", "O2 and O3": "1 C at 1.27 to 1.29 Å and 1 Cr at 1.95 to 1.98 Å (C–O–Cr 114 to 115°)", "O4 and O5": "1 C at 1.23 to 1.24 Å"}, "lowest_mixture_of_other_formulas": [{"formula": "NH4HCO3", "space_group": "Pccn", "share_of_atoms": 0.513, "formation_energy_eV_per_atom": -0.965, "structure_is_from": "the Materials Project"}, {"formula": "C", "share_of_atoms": 0.231}, {"formula": "Cr(OH)3", "space_group": "R-3", "share_of_atoms": 0.179, "formation_energy_eV_per_atom": -1.597, "structure_is_by_analogy": true}, {"formula": "H2O", "space_group": "R-3", "share_of_atoms": 0.077, "formation_energy_eV_per_atom": -1.067, "structure_is_from": "the Materials Project"}], "energy_above_that_mixture_meV_per_atom": 149}, "measured": ["Measured at an unlisted temperature: a = 11.524 Å, b = 20.372 Å, c = 7.355 Å and β = 120.63° (Nenwa et al., Acta Crystallographica E, 2010; COD 2227298). The relaxed volume is 5.7% smaller. In the measured cell, the relaxed fractional coordinates put every atom but H within 0.12 Å of its measured place, and every H within 0.26 Å. A measured place of H is often rough, above all where it was found with X-rays, which hardly see H and put it too near the atom that it is bonded to."], "notes_on_the_results": {"notes": ["DFT reaches this structure both by itself and after a learned potential has taken the relaxation's first steps. No distortion of lower symmetry was looked for, except any that an order of spins or orbitals brings, so the crystal may be unstable against one.", "The lowest orders that were compared lie within 1 meV per magnetic atom of each other, so in this method the crystal would order only below about 10 K, if at all, unless other pairs of spins couple more strongly.", "Its volume ends 6% smaller than in the measured structure from which it began. The calculation leaves out thermal and zero-point expansion.", "The strongest bonds, judged by their lengths, form separate C₇H₁₁N₂ and CrH₄C₄O₁₀ groups, and the shortest contact between those is H–O at 1.68 Å. That joins two of one kind of part, and not parts of different kinds. Between atoms other than H it is O–O at 2.66 Å.", "The formation energy is relative to N₂ molecules, H₂ molecules, antiferromagnetic bcc Cr, graphite and O₂ molecules.", "The magnetic order is undecided, since the lowest states are too close to rank with confidence.", "The gap depends on the order: in r²SCAN+rVV10 and on the same k-points, another state, with a net moment of 3.0 μB per formula unit, has a gap that is 0.05 eV narrower.", "The band gap is direct, at the zone-boundary point k = (0.5, 0.5, 0). The valence bands are as high at a point near k = (0.38, 0.85, −0.03), to within 0.01 eV. The conduction bands are as low at Γ, to within 0.01 eV. Here k is in the reciprocal axes of the conventional cell."]}, "run_times": {"relaxation_and_ground_state": ["The learned potential PET-OMat, first guess at the structure, which DFT may not use (78 atoms): 33 s on 4 vCPUs (AMD EPYC).", "r²SCAN+rVV10 single point, 16 runs: from 5 s (78 atoms, 9 k-points, light settings) to 32 s (156 atoms, 6 k-points, spin-polarised, light settings) on 16 vCPUs, summing to 3.5 min.", "r²SCAN+rVV10 relaxation, 5 runs (78 atoms, spin-polarised): from 10 s (16 k-points, 2 steps) to 61 s (63 k-points, 2 steps) on 16 vCPUs, summing to 3.1 min.", "r²SCAN+rVV10 single point with band energies, 2 runs (78 atoms, 63 k-points, spin-polarised): 45 s (bands at 36 k-points) and 2.1 min (bands at 58 k-points) on 16 vCPUs.", "Together these used 2.6 vCPU-hours."]}}